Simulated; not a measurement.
{"formula": "Cs2CrSe2S", "space_group": "C2/c", "property": "relaxed structure and formation energy", "method": {"name": "r²SCAN+rVV10", "program": "dft"}, "notes": ["A learned potential took the relaxation's first steps, and DFT finished it. No distortion of lower symmetry was looked for, except any that an order of spins or orbitals brings, so the crystal may be unstable against one.", "The hull is built from a list of measured and predicted phases of these elements, in the same method. Most of those were relaxed by a learned potential and then loosely by DFT, which in a few left the potential's cell as it was.", "In our tests the cohesive energies of 22 transition metals missed by 0.4 eV per atom on average, and a compound carries its elements' errors in proportion.", "Our list of phases has no other structure of this formula, so none was compared.", "Without a U, the gap in r²SCAN+rVV10 of a compound with moments on an open d shell can be several times too narrow.", "r²SCAN+rVV10 can choose the wrong magnetic order, or give one to a crystal that really has none."], "structure": {"cell": {"a": 12.772, "b": 8.946, "c": 6.853, "beta": 95.83}, "sites": [["Cs", "8f", 0.1519, 0.149, 0.1966], ["Cr", "4e", 0, 0.577, 0.25], ["Se", "8f", 0.1239, 0.4643, 0.4876], ["S", "4e", 0, 0.8204, 0.25]], "relaxed_in": "r²SCAN+rVV10", "before_relaxation": {"source": "a calculated one, made by putting other elements into a structure from the Materials Project or the Crystallography Open Database and relaxing it with the learned potential PET-OMat", "space_group": "C2/c", "cell": {"a": 13.08, "b": 9.201, "c": 6.804, "beta": 94.53}, "sites": [["Cs", "8f", 0.152, 0.1541, 0.2114], ["Cr", "4e", 0, 0.5813, 0.25], ["Se", "8f", 0.123, 0.476, 0.4919], ["S", "4e", 0, 0.8186, 0.25]]}}, "values": {"formation_energy_eV_per_atom": -1.108, "energy_above_hull_meV_per_atom": 74, "cohesive_energy_eV_per_atom": 3.4, "band_gap_eV": 0.38, "gap_is_direct": true, "least_direct_gap_eV": 0.38, "density_g_per_cm3": 4.33, "volume_Å3_per_atom": 32.45, "magnetic_order": "ferromagnetic", "kind_of_order_is_decided_in_this_method": true, "net_moment_μB_per_formula_unit": 2.0, "dimensions_of_bonding": 3, "is_polar": false, "nearest_neighbours_Å": {"Cr–S": 2.18, "Cr–Se": 2.38, "Cs–S": 3.46}, "neighbours": {"Cs": "2 S at 3.46 and 3.56 Å and 4 Se at 3.49 to 3.75 Å", "Cr": "1 S at 2.18 Å and 4 Se (2 at 2.38 and 2 at 2.54 Å)", "Se": "2 Cr at 2.38 and 2.54 Å (97° apart) and 4 Cs at 3.49 to 3.75 Å", "S": "1 Cr at 2.18 Å and 4 Cs (2 at 3.46 and 2 at 3.56 Å)"}, "shortest_distances_of_other_pairs_Å": {"Cr–Cr": 3.69}, "lowest_mixture_of_other_formulas": [{"formula": "Cs4CrSe4", "space_group": "P4_2/nmc", "share_of_atoms": 0.375, "formation_energy_eV_per_atom": -1.203, "structure_is_from": "Alexandria"}, {"formula": "CsCr3S5", "space_group": "C2/m", "share_of_atoms": 0.3, "formation_energy_eV_per_atom": -1.2, "structure_is_by_analogy": true}, {"formula": "Cs2Se2", "space_group": "Pbam", "share_of_atoms": 0.25, "formation_energy_eV_per_atom": -1.179, "structure_is_by_analogy": true}, {"formula": "CsCr3Se5", "space_group": "C2/m", "share_of_atoms": 0.075, "formation_energy_eV_per_atom": -1.013, "structure_is_by_analogy": true}], "energy_above_that_mixture_meV_per_atom": 74}, "notes_on_the_results": {"notes": ["Through its 4 Se and 1 S, Cr shares edges with 2 Cr. That count leaves out Cs.", "The formation energy is relative to bcc Cs, antiferromagnetic bcc Cr, trigonal Se and orthorhombic S₈.", "The band gap is direct, at Γ. Both edges of the gap belong to the majority spin. The conduction bands are as low at the zone-boundary point k = (1, 0, 0), to within 0.01 eV. Here k is in the reciprocal axes of the conventional cell."], "on_the_method": {"known_error": "On compounds with a large volume per atom in our tests, it missed measured formation enthalpies by 0.06 eV per atom and volumes by 1.7% on average. Its competing phases and elements may have used any of our builds. Put on one zero, their energies agreed within 0.13 meV per atom in nine of ten, but about one magnetic run in fifty ended in another state."}}, "run_times": {"relaxation_and_ground_state": ["The learned potential PET-OMat, first guess at the structure, which DFT may not use (12 atoms): 10 s on 4 vCPUs (Intel Xeon).", "r²SCAN+rVV10 single point, 2 runs (12 atoms): 21 s (50 k-points, light settings) and 43 s (24 k-points, spin-polarised) on 4 vCPUs (Intel Xeon).", "r²SCAN+rVV10 single point, 25 runs (spin-polarised): from 8 s (24 atoms, 30 k-points, light settings) to 65 s (24 atoms, 72 k-points, light settings) on 16 vCPUs, summing to 10 min.", "r²SCAN+rVV10 relaxation (12 atoms, 50 k-points, spin-polarised, 6 steps): 22 s on 16 vCPUs (Intel Xeon).", "r²SCAN+rVV10 single point with band energies, 2 runs (12 atoms, 120 k-points, spin-polarised): 32 s (bands at 25 k-points) and 45 s (bands at 102 k-points) on 16 vCPUs (Intel Xeon).", "Together these used 3.2 vCPU-hours."]}}